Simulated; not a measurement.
{"formula": "LuPO4", "space_group": "I4_1/a", "property": "band gap", "method": {"name": "HSE06, without phonons or spin–orbit coupling, but for the values that name the coupling", "program": "dft"}, "notes": ["HSE06's band edges were sought on its k-mesh, at points where the ground state's bands lie at or near their edges, and where its own levels pointed to a narrower gap. So a place that symmetry doesn't fix is usually taken from those bands, and is only rough.", "Coordinates of k are in the reciprocal axes of the conventional cell.", "The remaining notes are on the crystal's structure and ground state.", "A real form can lie above another if it is made at high pressure or temperature. DFT can also misrank two forms, as r²SCAN puts rutile above anatase, and hcp Co above bcc."], "values": {"band_gap_eV": 7.86, "gap_type": "indirect", "valence_top_at": "near k = (0.05, 0.24, 0.02)", "conduction_bottom_at": "near k = (0.2, 0.48, 0)", "least_direct_gap_eV": 7.91, "least_direct_gap_at": "near k = (0.2, 0.48, 0)", "band_gap_with_spin_orbit_eV": 7.84}, "measured": ["Measured on LuPO4 (I41/amd): band gap 8.27 eV (approximate).", "Measured on LuPO4 (I41/amd): band gap 8.3 eV.", "Measured on LuPO4 (I41/amd): band gap 8.27 eV (approximate value).", "Measured on LuPO4 (I41/amd): optical gap 8.6 eV (host exciton creation energy)."], "structure": {"origin_choice": 2, "cell": {"a": 4.763, "c": 11.003}, "sites": [["Lu", "4a", 0, 0.25, 0.125], ["P", "4b", 0, 0.25, 0.625], ["O", "16f", 0.1295, 0.0065, 0.6994]], "relaxed_in": "r²SCAN", "starting_structure": "a calculated one from the Materials Project"}, "ground_state": {"method": "r²SCAN", "program": "dft", "energy_above_hull_meV_per_atom": 78, "band_gap_eV": 6.56, "magnetic_order": "none"}, "notes_on_the_results": {"notes": ["The gap with spin–orbit coupling is HSE06's, less the 0.02 eV that the coupling takes from the gap in r²SCAN on this structure.", "The remaining notes are on the crystal's structure and ground state.", "The crystal lies 78 meV per atom above another structure of this formula, a measured one (COD 9013507) in space group I4_1/amd."], "on_the_method": {"known_error": "In our tests on 19 crystals other than halides to which it gave over 6 eV, HSE06 missed the measured gap, mostly an edge of absorption, by 0.65 eV on average, and was usually too narrow."}}, "run_times": {"this_property": ["HSE06 single point with band energies (12 atoms, 4×4×4 k-mesh, bands at 4 k-points): 14 s on 16 vCPUs (AMD EPYC).", "r²SCAN+SOC single point with band energies (12 atoms, 75 k-points, with a search for the band edges over many further k-points): 12 s on 16 vCPUs (AMD EPYC).", "Together these used 6.9 vCPU-minutes.", "Of these, the runs added for a study of the band edges with spin–orbit coupling (methods run: r²SCAN+SOC) used 3.2 vCPU-minutes.", "A calculation may also rest on runs that weren't added for it."]}}